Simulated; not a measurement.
{"formula": "Na4Ce3PmS8", "space_group": "R-3m", "property": "relaxed structure and formation energy", "method": {"name": "r²SCAN", "program": "our DFT code", "known_error": "On compounds of trivalent lanthanides with 4f in the core in our tests, it missed measured volumes by 1.5% and five formation enthalpies by 0.1 eV per atom on average. Its competing phases and elements may have used any of our builds. Put on one zero, their energies agreed within 0.13 meV per atom in nine of ten, but about one magnetic run in fifty ended in another state."}, "notes": ["A learned potential took the relaxation's first steps, and DFT finished it. No distortion of lower symmetry was looked for, except any that an order of spins or orbitals brings, so the crystal may be unstable against one.", "The hull is built from a list of measured and predicted phases of these elements, in the same method. Most of those were relaxed by a learned potential and then loosely by DFT, which in a few left the potential's cell as it was.", "The density takes Pm's mass number as 145.", "A label such as Na1 counts that element's sites, in the structure's order.", "The formation energy is relative to bcc Na, fcc Ce, double hcp Pm and orthorhombic S₈.", "Our list of phases has no other structure of this formula, so none was compared.", "Pm is calculated as trivalent, with its 4f electrons held in the core, so their moment and levels are left out. Its PAW file is pslibrary's, regenerated with an added f projector that was set by agreement with VASP.", "Holding 4f in the core leaves false steps in formation energy from one lanthanide to the next. The energy above the hull mostly cancels these steps. r²SCAN leaves the 4f electron of trivalent Ce at the Fermi level, which can make an insulator a metal. A partly filled 4f shell has several states in r²SCAN, and a calculation can end in one that is up to 0.1 eV per atom above the lowest. A frozen 4f shell overstates the lanthanides' contraction. In our r²SCAN tests against measured cells, insulators' volumes were typically 2% too large with Pr or Nd and 1 to 2% too small with Dy to Tm, against 0.5% too large with Y, La or Lu.", "Promethium has no stable isotope, so this crystal is radioactive.", "Beside the open 4f shell of trivalent Ce, Eu or Yb, the gap in r²SCAN usually opens at the 4f levels, and was 4 to 8 times too narrow in our tests on five oxides.", "r²SCAN can choose the wrong magnetic order, or give one to a crystal that really has none.", "The moment on Ce is the spin alone, without the orbital moment, which opposes the spin and is usually larger."], "caution": "Some of these results are doubtful; see the notes after them.", "values": {"formation_energy_eV_per_atom": -2.094, "energy_above_hull_meV_per_atom": 0, "band_gap_eV": 0.76, "density_g_per_cm3": 3.84, "volume_Å3_per_atom": 24.7, "magnetic_order_without_the_4f_moments_of_Pm": "ferromagnetic", "kind_of_order_is_decided_in_this_method": false, "net_moment_without_the_4f_moments_of_Pm_μB_per_formula_unit": 3.0, "dimensions_of_bonding": 3, "is_polar": false, "nearest_neighbours_Å": {"Pm–S": 2.84, "Ce–S": 2.86, "Na–S": 2.96}, "neighbours": {"Na1": "6 S at 2.99 Å [NaS₆ octahedron]", "Na2": "6 S (4 at 2.96 and 2 at 2.97 Å) [NaS₆ octahedron]", "Ce": "6 S at 2.86 Å [CeS₆ octahedron, angles 86 to 94°]", "Pm": "6 S at 2.84 Å [PmS₆ octahedron]", "S1": "3 Ce at 2.86 Å and 3 Na at 2.97 Å", "S2": "1 Pm at 2.84 Å, 2 Ce at 2.86 Å and 3 Na (2 at 2.96 and 1 at 2.99 Å)"}, "lowest_mixture_of_other_formulas": [{"formula": "NaCeS2", "space_group": "R-3m", "share_of_atoms": 0.75, "formation_energy_eV_per_atom": -2.094, "structure_is_from": "the Materials Project"}, {"formula": "NaPmS2", "space_group": "R-3m", "share_of_atoms": 0.25, "formation_energy_eV_per_atom": -2.096, "structure_is_by_analogy": true}], "energy_above_that_mixture_meV_per_atom": 0}, "structure": {"cell": {"a": 8.3, "c": 19.868}, "sites": [["Na", "3a", 0, 0, 0], ["Na", "9e", 0.5, 0, 0], ["Ce", "9d", 0.5, 0, 0.5], ["Pm", "3b", 0, 0, 0.5], ["S", "6c", 0, 0, 0.2451], ["S", "18h", 0.1653, 0.8347, 0.5781]], "relaxed_in": "r²SCAN", "before_relaxation": {"source": "a calculated one from the Alexandria database", "space_group": "R-3m", "cell": {"a": 8.259, "c": 19.997}, "sites": [["Na", "3a", 0, 0, 0], ["Na", "9e", 0.5, 0, 0], ["Ce", "9d", 0.5, 0, 0.5], ["Pm", "3b", 0, 0, 0.5], ["S", "6c", 0, 0, 0.2442], ["S", "18h", 0.1663, 0.8337, 0.5775]]}}, "notes_on_the_results": {"notes": ["Through its 6 S, Na1 shares edges with 6 Na and 6 Ce, and corners with 6 Pm. Through its 6 S, Na2 shares edges with 6 Na, 4 Ce and 2 Pm, and corners with 6 Ce. Through its 6 S, Ce shares edges with 6 Na, 4 Ce and 2 Pm, and corners with 6 Na. Through its 6 S, Pm shares edges with 6 Na and 6 Ce, and corners with 6 Na.", "The magnetic order is undecided, since the lowest states are too close to rank with confidence.", "The gap depends on the order: in r²SCAN and on the same k-points, another state, with opposed spins and no net moment, has a gap that is 0.06 eV wider.", "Whether the band gap is direct is left open, since the calculated cell is nearly 4 copies of a smaller one, whose bands it folds together."]}, "run_times": {"relaxation_and_ground_state": ["The learned potential PET-OMat, first guess at the structure, which DFT may not use (16 atoms): 7 s on 4 vCPUs (AMD EPYC).", "Our DFT code, r²SCAN single point, 5 runs (16 atoms): from 12 s (3×3×3 k-mesh, light settings) to 40 s (4×4×4 k-mesh, spin-polarised, light settings) on 4 vCPUs (Intel Xeon), summing to 2.3 min.", "Our DFT code, r²SCAN single point, 6 runs (spin-polarised): from 17 s (16 atoms, 128 k-points) to 47 s (32 atoms, 32 k-points, light settings) on 16 vCPUs (Intel Xeon), summing to 2.8 min.", "Our DFT code, r²SCAN relaxation (16 atoms, 4×4×4 k-mesh, spin-polarised, 5 steps): 28 s on 16 vCPUs (Intel Xeon).", "Our DFT code, r²SCAN single point (16 atoms, 3×3×3 k-mesh, spin-polarised, light settings): 6.0 min on 4 vCPUs (Intel Xeon).", "Our DFT code, r²SCAN single point (32 atoms, 25 k-points, spin-polarised, light settings): 20 s on 16 vCPUs (AMD EPYC).", "Our DFT code, r²SCAN single point with band energies, 2 runs (16 atoms, 98 k-points, spin-polarised): 31 s (bands at 61 k-points) and 36 s (bands at 19 k-points) on 16 vCPUs (Intel Xeon).", "Together these used 1.8 vCPU-hours."]}}